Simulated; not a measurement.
{"formula": "CuCoIrS4", "space_group": "Imma", "property": "electric field gradients and quadrupole couplings", "method": {"name": "r²SCAN", "program": "dft", "known_error": "These runs use's own PAW data, which differ from the ground state's."}, "notes": ["The gradients are for atoms at rest. Vzz is the tensor's principal value of largest size. A coupling is the size of eQVzz/h, for the isotope's tabulated quadrupole moment Q (Stone, IAEA, INDC(NDS)-0833, 2021). A site's number counts its element's sites in the structure's order.", "Spin–orbit coupling is left out, which can move the gradients at and beside Ir. In our tests it moved some heavy elements' by next to nothing, and Bi's in Bi₂Se₃ by over half."], "caution": "Some of these results are doubtful; see the notes after them.", "structure": {"cell": {"a": 6.693, "b": 6.966, "c": 9.644}, "sites": [["Cu", "4e", 0, 0.25, 0.6294], ["Co", "4c", 0.25, 0.25, 0.25], ["Ir", "4a", 0, 0, 0], ["S", "8h", 0, 0.0264, 0.2438], ["S", "8i", 0.2343, 0.25, 0.0146]], "relaxed_in": "r²SCAN", "starting_structure": "a calculated one from the Alexandria database"}, "values": {"sites": {"Cu": {"Vzz_1e21_V_per_m2": 1.83, "asymmetry": 0.93, "isotope": "63Cu", "quadrupole_coupling_size_MHz": 9.73, "highest_NQR_line_MHz": 5.53}, "Co": {"Vzz_1e21_V_per_m2": -3.38, "asymmetry": 0.31, "isotope": "59Co", "quadrupole_coupling_size_MHz": 34.3, "highest_NQR_line_MHz": 7.28}, "Ir": {"Vzz_1e21_V_per_m2": -12.7, "asymmetry": 0.3, "Vzz_axis": "at 46° to its shortest bond (to S)", "isotope": "191Ir", "quadrupole_coupling_size_MHz": 250, "highest_NQR_line_MHz": 127}, "S1": {"Vzz_1e21_V_per_m2": -1.59, "asymmetry": 0.13, "isotope": "33S", "quadrupole_coupling_size_MHz": 2.67, "highest_NQR_line_MHz": 1.34}, "S2": {"Vzz_1e21_V_per_m2": -1.0, "asymmetry": 0.1, "isotope": "33S", "quadrupole_coupling_size_MHz": 1.67, "highest_NQR_line_MHz": 0.837}}}, "ground_state": {"method": "r²SCAN", "program": "dft", "energy_above_hull_meV_per_atom": 6, "magnetic_order": "none"}, "notes_on_the_results": {"notes": ["By Löwdin's projections in the DFT code, Ir's d orbitals hold 7.79 electrons, and dxy + dx²−y² − (dxz + dyz)/2 − dz² is −0.06, with z along the axis of Vzz. These counts move charge from anions to cations, so they compare only between sites with like neighbours, and to about 0.03 electron. A positive imbalance makes Vzz more positive, but uneven p orbitals, which aren't counted, often outweigh it.", "The gradient at Ir is less sure than the known error says.", "At Cu, Co, S1 and S2, a coarser mesh of k-points may change the gradient by up to a quarter, or by 0.04 × 10²¹ V/m² where it is small.", "Where the asymmetry is near 1, Vzz's sign and axis say little."]}, "run_times": {"this_property": ["r²SCAN single point with electric field gradients (14 atoms, 10×10×10 k-mesh): 3.0 min on 4 vCPUs (Intel Xeon).", "r²SCAN single point with electric field gradients on a coarser k-mesh as a check (14 atoms, 400 k-points): 82 s on 4 vCPUs (Intel Xeon).", "r²SCAN single point (14 atoms, 400 k-points): 16 s on 16 vCPUs (AMD EPYC).", "Together these used 22 vCPU-minutes."]}}